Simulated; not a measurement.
{"formula": "Rb3Na(SeO3)2", "space_group": "P-3m1", "property": "effective masses", "method": {"name": "r²SCAN without spin–orbit coupling or phonons, as the bare bands' conductivity masses, averaged over each edge's carriers at 300 K", "program": "The DFT code and BoltzTraP2 26.3.1", "known_error": "We have no test on bands as narrow as its holes', whose masses depend strongly on the functional, and whose real carriers often hop as small polarons, while in our tests the electrons' masses of 12 semiconductors were 8% off HSE06's."}, "notes": ["A carrier's mass is the harmonic mean over directions.", "The distance to the next band is the least at one k-point, among the states within 0.1 eV of the edge.", "The remaining notes are on the crystal's structure and ground state.", "The gap in r²SCAN is typically 20 to 30% too narrow, by our tests."], "values": {"electron_mass_mₑ": 1.5, "electron_masses_by_direction_mₑ": {"in the ab plane": 1.5, "along c": 1.5}, "electron_density_of_states_mass_mₑ": 2.2, "effective_density_of_conduction_states_at_300_K_per_cm3": 8.4e+19, "conduction_bottom_at": "K", "distance_to_the_next_conduction_band_eV": 0.63, "hole_mass_mₑ": 13, "hole_masses_by_direction_mₑ": {"in the ab plane": 17, "along c": 8.7}, "hole_density_of_states_mass_mₑ": 14, "effective_density_of_valence_states_at_300_K_per_cm3": 1.3e+21, "valence_top_at": "A", "distance_to_the_next_valence_band_eV": 0.01}, "structure": {"cell": {"a": 6.049, "c": 7.323}, "sites": [["Rb", "1a", 0, 0, 0], ["Rb", "2d", "1/3", "2/3", 0.3466], ["Na", "1b", 0, 0, 0.5], ["Se", "2d", "1/3", "2/3", 0.8045], ["O", "6i", 0.1864, 0.8136, 0.7074]], "relaxed_in": "r²SCAN", "starting_structure": "a calculated one from the Alexandria database"}, "ground_state": {"method": "r²SCAN", "program": "dft", "energy_above_hull_meV_per_atom": 0, "magnetic_order": "none"}, "run_times": {"this_property": ["r²SCAN single point with band energies, 3 runs (12 atoms, 4×4×4 k-mesh): from 7 s (bands at 1 k-point) to 18 s (bands at 38 k-points) on 4 vCPUs, summing to 39 s.", "r²SCAN single point with band energies, 3 runs (12 atoms, 4×4×4 k-mesh): from 6 s (bands at 229 k-points) to 11 s (bands at 320 k-points) on 16 vCPUs (AMD EPYC), summing to 27 s.", "BoltzTraP2, band interpolation and Boltzmann transport (12 atoms, 6 bands, 288 irreducible k-points): 5 s on 4 vCPUs (Intel Xeon).", "Together these used 10 vCPU-minutes."]}}